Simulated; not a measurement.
{"formula": "Ba2ZrF8", "space_group": "Pnma", "property": "refractive index and optical absorption", "method": {"name": "r²SCAN by independent particles, moved to HSE06's gap, without excitons, local fields, phonons or spin–orbit coupling", "program": "dft", "known_error": "In our tests on 54 crystals with direct gaps over 1.2 eV, it missed the refractive index measured below the gap by 3% on average, while Abbe numbers were about a quarter too high, and absorption near the edge was often only half the measured."}, "notes": ["The onsets rest on HSE06's gap, which is too narrow in such halides, and leave out excitons, which lower a real edge and so take back part of that error. In our tests on five, that gap lay from 1.5 eV under the measured edge of absorption to 0.3 above it.", "Coordinates of k are in the reciprocal axes of the conventional cell.", "The remaining notes are on the crystal's structure and ground state.", "The gap of a halide in r²SCAN is typically 25 to 35% too narrow, by our tests."], "structure": {"cell": {"a": 9.696, "b": 5.609, "c": 11.921}, "sites": [["Ba", "4c", 0.0547, 0.25, 0.1604], ["Ba", "4c", 0.1389, 0.25, 0.5585], ["Zr", "4c", 0.2574, 0.25, 0.8586], ["F", "4c", 0.3524, 0.25, 0.0254], ["F", "4c", 0.3649, 0.25, 0.692], ["F", "8d", 0.0923, 0.0115, 0.363], ["F", "8d", 0.1428, 0.0153, 0.9621], ["F", "8d", 0.1575, 0.0103, 0.7539]], "relaxed_in": "r²SCAN", "starting_structure": "a calculated one from the Materials Project"}, "values": {"refractive_index_at_long_wavelengths": 1.57, "electronic_permittivity": 2.47, "refractive_index_at_589_nm": 1.58, "refractive_index_at_589_nm_by_polarisation": {"along a": 1.57, "along b": 1.59, "along c": 1.59}, "birefringence_at_long_wavelengths": 0.016, "birefringence_at_589_nm": 0.017, "abbe_number": 90, "onset_of_direct_absorption_at_1_per_μm_eV": 8.54, "onset_above_band_gap_eV": 0.07, "onset_of_direct_absorption_at_10_per_μm_eV": 9.21, "direct_absorption_at_589_nm_per_μm": 0, "efficiency_of_an_ideal_solar_cell_0.5_μm_thick_by_direct_absorption_percent": 0.0}, "ground_state": {"method": "r²SCAN", "program": "dft", "energy_above_hull_meV_per_atom": 0, "magnetic_order": "none"}, "notes_on_the_results": {"notes": ["Every transition is moved up by 1.56 eV, which makes the least direct gap 8.47 eV, as in HSE06. That is also its band gap.", "The transition across r²SCAN's least direct gap, at a point near k = (0, 0, 0.22), is weak: its Kane energy 2|p|²/m is 0.02 eV, as a mean over polarisations (0.00 along a, 0.02 along b and 0.03 along c). Several states lie at each end, and the Kane energy is summed over those at one end. The first transition at that point whose mean Kane energy is 1 eV or more lies 1.10 eV higher.", "Some polarisation reaches 1 per μm at 8.53 eV, and at 8.62 eV all of them do, a spread of 0.10 eV. By axis, it is first reached at 8.54 eV along a, 8.62 eV along b and 8.53 eV along c.", "Up to 15 eV, the mean ε₂, smoothed, has a peak of 4.2 at 11.7 eV."]}, "run_times": {"this_property": ["HSE06 single point with band energies (44 atoms, 8 k-points, bands at 7 k-points): 34 s on 32 vCPUs (AMD EPYC).", "r²SCAN single point with independent-particle optics, 2 runs (44 atoms, 45 k-points): 30 s (1 k-point for the optics, 161 empty bands) and 14 min (215 empty bands) on 16 vCPUs (AMD EPYC).", "Together these used 4.2 vCPU-hours."]}}